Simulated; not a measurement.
{"formula": "Ca5Si2O8(CO3)", "space_group": "P2_1/c", "property": "a calculation that gave no result", "of": {"calculation": "the study of a defect", "settings": {"put": "Yb", "on": "Ca", "light": true}}, "method": {"name": "the study of a defect, for the crystal as relaxed in r²SCAN", "program": "VASP 6.6.1"}, "notes": ["The remaining notes are on the crystal's structure and ground state.", "The gap in r²SCAN is typically 20 to 30% too narrow, by our tests."], "structure": {"cell": {"a": 14.145, "b": 6.687, "c": 10.456, "beta": 101.35}, "sites": [["Ca", "4e", 0.0445, 0.0608, 0.2602], ["Ca", "4e", 0.111, 0.7418, 0.0323], ["Ca", "4e", 0.3262, 0.0082, 0.1333], ["Ca", "4e", 0.3308, 0.0086, 0.5458], ["Ca", "4e", 0.4264, 0.6599, 0.3595], ["Si", "4e", 0.1044, 0.2497, 0.0266], ["Si", "4e", 0.4434, 0.223, 0.3666], ["C", "4e", 0.2196, 0.6994, 0.3114], ["O", "4e", 0.0305, 0.1617, 0.8991], ["O", "4e", 0.0337, 0.1523, 0.6162], ["O", "4e", 0.1288, 0.7181, 0.2924], ["O", "4e", 0.1653, 0.0686, 0.1095], ["O", "4e", 0.17, 0.0766, 0.4769], ["O", "4e", 0.2638, 0.6974, 0.2141], ["O", "4e", 0.2703, 0.688, 0.4289], ["O", "4e", 0.3887, 0.1667, 0.7349], ["O", "4e", 0.4031, 0.505, 0.8607], ["O", "4e", 0.418, 0.1641, 0.9948], ["O", "4e", 0.4406, 0.7415, 0.1265]], "relaxed_in": "r²SCAN", "starting_structure": "a measured one from the Crystallography Open Database"}, "ground_state": {"method": "r²SCAN", "program": "our DFT code", "energy_above_hull_meV_per_atom": 0, "magnetic_order": "none"}, "notes_on_the_results": {"notes": ["It was stopped before it finished."]}, "run_times": {"this_calculation": ["Our DFT code, r²SCAN single point (76 atoms, 12 k-points): 11 s on 16 vCPUs (AMD EPYC).", "Our DFT code, HSE06 single point with band energies (76 atoms, 9 k-points, bands at 1 k-point): 6.3 min on 32 vCPUs (AMD EPYC).", "Our DFT code, r²SCAN DFPT Γ-point phonons, permittivity and Born charges with their ground state (76 atoms, 12 k-points, further k-points of its own for the field's response): 6.1 min on 16 vCPUs (AMD EPYC).", "Our DFT code, r²SCAN single point with band energies (76 atoms, 30 k-points, bands at 4 k-points): 28 s on 16 vCPUs (AMD EPYC).", "pydefect, finite-size charge corrections, 20 runs: 2 to 5 s each on 4 vCPUs, summing to 48 s."]}}